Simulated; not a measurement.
{"formula": "PtAuF6", "space_group": "P-1", "property": "infrared spectrum", "method": {"name": "r²SCAN, from the harmonic vibrations at Γ and the Born charges, with those charges from Berry phases, and with the electronic permittivity in HSE06", "program": "dft", "known_error": "In our tests of r²SCAN on 200 measured infrared and Raman lines of 41 crystals, half of the frequencies were within 1.6% and nine in ten within 7%, soft ones worst, but no intensity was compared with a measurement; none of those tests was on a magnet."}, "notes": ["In our tests HSE06's electronic permittivity was 5% below the measured one in MnO, and 7 to 25% below PBEsol+U's in four oxides.", "By symmetry, the optical modes are 21Ag, seen in Raman spectra alone; and 24Au, seen in infrared spectra alone.", "Only a few kinds of bond are examined in naming a mode's motion, so it may also stretch others.", "The lines are at their harmonic, transverse frequencies. Stability away from Γ wasn't calculated. Intensities are areas, averaged over directions and for a mole of the formula as it's written. A relative one has the largest as 100, and is null where symmetry forbids the line. Only the main shares of the kinetic energy are given.", "The values leave out spin–orbit coupling.", "The remaining notes are on the crystal's structure and ground state.", "r²SCAN can choose the wrong magnetic order, or give one to a crystal that really has none."], "caution": "The crystal's structure or ground state is in some doubt; see the notes after the results.", "structure": {"cell": {"a": 5.011, "b": 5.07, "c": 10.28, "alpha": 79.25, "beta": 79.75, "gamma": 61.1}, "sites": [["Pt", "2i", 0.163, 0.3064, 0.2494], ["Au", "1a", 0, 0, 0], ["Au", "1h", 0.5, 0.5, 0.5], ["F", "2i", 0.1183, 0.6509, 0.8711], ["F", "2i", 0.105, 0.9856, 0.358], ["F", "2i", 0.1724, 0.4081, 0.6345], ["F", "2i", 0.2374, 0.6353, 0.1404], ["F", "2i", 0.4581, 0.2441, 0.3679], ["F", "2i", 0.5139, 0.9655, 0.8637]], "relaxed_in": "r²SCAN", "starting_structure": "a guess, made by putting other elements into another crystal's structure, and relaxing or resizing it with learned potentials"}, "values": {"infrared_active_lines": 24, "strongest_line_cm-1": 542, "its_intensity_km_per_mol": 543, "total_intensity_km_per_mol": 1714, "highest_polar_longitudinal_frequency_cm-1": 643, "lines": [{"frequency_cm-1": 49, "symmetry": "Ag", "relative_intensity": null, "raman_active": true, "kinetic_energy": "Pt 59%, F 41%"}, {"frequency_cm-1": 54, "symmetry": "Ag", "relative_intensity": null, "raman_active": true, "kinetic_energy": "Pt 62%, F 38%"}, {"frequency_cm-1": 56, "symmetry": "Au", "relative_intensity": 0, "raman_active": false, "kinetic_energy": "Au 76%, F 22%"}, {"frequency_cm-1": 64, "symmetry": "Au", "relative_intensity": 0, "raman_active": false, "kinetic_energy": "Au 76%, F 20%"}, {"frequency_cm-1": 86, "symmetry": "Ag", "relative_intensity": null, "raman_active": true, "kinetic_energy": "F 81%, Pt 19%"}, {"frequency_cm-1": 86, "symmetry": "Au", "relative_intensity": 0, "raman_active": false, "kinetic_energy": "Au 74%, F 24%"}, {"frequency_cm-1": 92, "symmetry": "Au", "relative_intensity": 3, "raman_active": false, "kinetic_energy": "Au 48%, F 35%, Pt 18%"}, {"frequency_cm-1": 102, "symmetry": "Au", "relative_intensity": 1, "raman_active": false, "kinetic_energy": "F 64%, Au 28%"}, {"frequency_cm-1": 102, "symmetry": "Ag", "relative_intensity": null, "raman_active": true, "kinetic_energy": "F 56%, Pt 44%"}, {"frequency_cm-1": 114, "symmetry": "Ag", "relative_intensity": null, "raman_active": true, "kinetic_energy": "F 95%"}, {"frequency_cm-1": 127, "symmetry": "Au", "relative_intensity": 3, "raman_active": false, "kinetic_energy": "F 46%, Au 43%"}, {"frequency_cm-1": 135, "symmetry": "Au", "relative_intensity": 4, "raman_active": false, "kinetic_energy": "Au 44%, F 39%, Pt 16%"}, {"frequency_cm-1": 146, "symmetry": "Au", "relative_intensity": 4, "raman_active": false, "kinetic_energy": "F 58%, Au 32%"}, {"frequency_cm-1": 154, "symmetry": "Ag", "relative_intensity": null, "raman_active": true, "kinetic_energy": "F 99%"}, {"frequency_cm-1": 165, "symmetry": "Au", "relative_intensity": 0, "raman_active": false, "kinetic_energy": "F 89%"}, {"frequency_cm-1": 205, "symmetry": "Ag", "relative_intensity": null, "raman_active": true, "kinetic_energy": "F 99%"}, {"frequency_cm-1": 211, "symmetry": "Au", "relative_intensity": 0, "raman_active": false, "kinetic_energy": "F 96%"}, {"frequency_cm-1": 212, "symmetry": "Ag", "relative_intensity": null, "raman_active": true, "kinetic_energy": "F 100%"}, {"frequency_cm-1": 214, "symmetry": "Au", "relative_intensity": 0, "raman_active": false, "kinetic_energy": "F 95%"}, {"frequency_cm-1": 220, "symmetry": "Ag", "relative_intensity": null, "raman_active": true, "kinetic_energy": "F 91%"}, {"frequency_cm-1": 226, "symmetry": "Ag", "relative_intensity": null, "raman_active": true, "kinetic_energy": "F 91%"}, {"frequency_cm-1": 227, "symmetry": "Au", "relative_intensity": 0, "raman_active": false, "kinetic_energy": "F 89%"}, {"frequency_cm-1": 235, "symmetry": "Au", "relative_intensity": 0, "raman_active": false, "kinetic_energy": "F 81%"}, {"frequency_cm-1": 239, "symmetry": "Ag", "relative_intensity": null, "raman_active": true, "kinetic_energy": "F 87%"}, {"frequency_cm-1": 244, "symmetry": "Au", "relative_intensity": 0, "raman_active": false, "kinetic_energy": "F 75%, Pt 22%"}, {"frequency_cm-1": 256, "symmetry": "Ag", "relative_intensity": null, "raman_active": true, "kinetic_energy": "F 92%"}, {"frequency_cm-1": 301, "symmetry": "Ag", "relative_intensity": null, "raman_active": true, "kinetic_energy": "F 94%"}, {"frequency_cm-1": 305, "symmetry": "Au", "relative_intensity": 1, "raman_active": false, "kinetic_energy": "F 85%"}, {"frequency_cm-1": 327, "symmetry": "Ag", "relative_intensity": null, "raman_active": true, "kinetic_energy": "F 98%"}, {"frequency_cm-1": 330, "symmetry": "Ag", "relative_intensity": null, "raman_active": true, "kinetic_energy": "F 92%"}, {"frequency_cm-1": 353, "symmetry": "Au", "relative_intensity": 3, "raman_active": false, "kinetic_energy": "F 91%"}, {"frequency_cm-1": 358, "symmetry": "Au", "relative_intensity": 3, "raman_active": false, "kinetic_energy": "F 86%"}, {"frequency_cm-1": 375, "symmetry": "Au", "relative_intensity": 5, "raman_active": false, "kinetic_energy": "F 87%"}, {"frequency_cm-1": 495, "symmetry": "Ag", "relative_intensity": null, "raman_active": true, "kinetic_energy": "F 88%", "motion": "stretches Pt–F"}, {"frequency_cm-1": 510, "symmetry": "Ag", "relative_intensity": null, "raman_active": true, "kinetic_energy": "F 90%", "motion": "stretches Pt–F"}, {"frequency_cm-1": 530, "symmetry": "Au", "relative_intensity": 54, "raman_active": false, "kinetic_energy": "F 91%", "motion": "stretches Pt–F"}, {"frequency_cm-1": 542, "symmetry": "Au", "relative_intensity": 100, "raman_active": false, "kinetic_energy": "F 85%", "motion": "stretches Pt–F"}, {"frequency_cm-1": 546, "symmetry": "Au", "relative_intensity": 64, "raman_active": false, "kinetic_energy": "F 91%", "motion": "stretches Pt–F"}, {"frequency_cm-1": 547, "symmetry": "Ag", "relative_intensity": null, "raman_active": true, "kinetic_energy": "F 99%", "motion": "stretches Pt–F"}, {"frequency_cm-1": 555, "symmetry": "Ag", "relative_intensity": null, "raman_active": true, "kinetic_energy": "F 92%", "motion": "stretches Pt–F"}, {"frequency_cm-1": 567, "symmetry": "Au", "relative_intensity": 6, "raman_active": false, "kinetic_energy": "F 99%", "motion": "stretches Pt–F"}, {"frequency_cm-1": 602, "symmetry": "Au", "relative_intensity": 27, "raman_active": false, "kinetic_energy": "F 93%", "motion": "stretches Pt–F"}, {"frequency_cm-1": 606, "symmetry": "Ag", "relative_intensity": null, "raman_active": true, "kinetic_energy": "F 92%", "motion": "stretches Pt–F"}, {"frequency_cm-1": 607, "symmetry": "Au", "relative_intensity": 34, "raman_active": false, "kinetic_energy": "F 91%", "motion": "stretches Pt–F"}, {"frequency_cm-1": 628, "symmetry": "Ag", "relative_intensity": null, "raman_active": true, "kinetic_energy": "F 88%", "motion": "stretches Pt–F"}]}, "ground_state": {"method": "r²SCAN", "program": "dft", "energy_above_hull_meV_per_atom": 0, "magnetic_order": "ferromagnetic", "kind_of_order_is_decided_in_this_method": false}, "notes_on_the_results": {"notes": ["The Born charges, as means over directions and each element's atoms, are 3.02 for Pt, 2.59 for Au and −0.94 for F. A line's dipole needn't follow from the mean Born charges, since their principal values run from 1.69 to 3.24 for Au and from −2.25 to −0.24 for F.", "The remaining notes are on the crystal's structure and ground state.", "The magnetic order is undecided, since the lowest states are too close to rank with confidence.", "The gap depends on the order: in r²SCAN and on the same k-points, another state, with opposed spins and no net moment, has a gap that is 0.06 eV wider.", "Without a U, the gap in r²SCAN of a compound with moments on an open d shell can be several times too narrow."]}, "run_times": {"this_property": ["r²SCAN finite-difference Γ-point phonons with their ground state (16 atoms, 108 k-points, spin-polarised): 19 min on 16 vCPUs (Intel Xeon).", "r²SCAN single point with Berry-phase polarisation, 49 runs (16 atoms, 256 k-points, spin-polarised): 23 s to 1.8 min each on 16 vCPUs, summing to 42 min.", "HSE06 single point (16 atoms, 40 k-points, spin-polarised): 43 s on 16 vCPUs (AMD EPYC).", "HSE06 DFPT permittivity and Born charges with their ground state (16 atoms, 40 k-points, further k-points of its own for the field's response, spin-polarised): 9.6 min on 32 vCPUs (Intel Xeon).", "Together these used 21 vCPU-hours."]}}